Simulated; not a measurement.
{"formula": "NbV4Sn", "space_group": "F-43m", "property": "plasma frequency and Fermi velocity", "method": {"name": "r²SCAN", "program": "The DFT code and BoltzTraP2 26.3.1", "known_error": "In our tests on 28 metals, its plasma frequencies missed the measured ones by 13% in the median and were mostly too high, most of all in the magnets Fe and FeSn, at 1.7 and 2.6 times the measured."}, "notes": ["BoltzTraP2 interpolated the bands from 195 irreducible k-points. The sums over the Fermi surface are at 300 K, without spin–orbit coupling. The plasma frequency is Drude's, unscreened. All electrons are taken to have one mean free path λ, which isn't calculated. Correlations that make electrons heavier are left out.", "These are the figures of the magnetic order that is given, and can change much with that order."], "caution": "The crystal's structure or ground state is in some doubt; see the notes after the results.", "structure": {"cell": {"a": 7.156}, "sites": [["Nb", "4a", 0, 0, 0], ["V", "16e", 0.6274, 0.6274, 0.6274], ["Sn", "4c", 0.25, 0.25, 0.25]], "relaxed_in": "r²SCAN", "starting_structure": "a calculated one from the Alexandria database"}, "values": {"plasma_frequency_eV": 3.42, "rms_fermi_velocity_1e5_m_per_s": 2.2, "resistivity_times_mean_free_path_1e-16_ohm_m2": 10.6, "spin_polarisation_of_current_percent": -15}, "ground_state": {"method": "r²SCAN", "program": "dft", "energy_above_hull_meV_per_atom": 103, "magnetic_order": "ferromagnetic", "kind_of_order_is_decided_in_this_method": false}, "notes_on_the_results": {"notes": ["The mean plasma frequency is 2.22 eV for the majority spin and 2.60 eV for the minority spin, which add in squares. In these sums the two spins have 0.83 and 0.58 states per eV and atom, with root-mean-square velocities of 1.86 and 2.60 × 10⁵ m/s. With one relaxation time, the current's spin polarisation is 15%, in favour of the minority spin.", "The remaining notes are on the crystal's structure and ground state.", "The magnetic order is undecided, since the lowest states are too close to rank with confidence. DFT often gives a metal weak moments that the real one lacks, so this one's may not be real."]}, "run_times": {"this_property": ["r²SCAN single point with band energies, 2 runs (6 atoms, 1,024 k-points, spin-polarised): 19 s (bands at 35 k-points) and 27 s (bands at 84 k-points) on 4 vCPUs (AMD EPYC).", "r²SCAN single point with band energies, 3 runs (6 atoms, 1,024 k-points, spin-polarised): from 14 s to 17 s (both of those: bands at 320 k-points) on 16 vCPUs (AMD EPYC), summing to 46 s.", "BoltzTraP2, band interpolation and Boltzmann transport, 3 runs (6 atoms): from 9 s (16 bands, 84 irreducible k-points) to 10 s (15 bands, 35 irreducible k-points) on 4 vCPUs (AMD EPYC), summing to 28 s.", "Together these used 17 vCPU-minutes."]}}